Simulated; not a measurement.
{"formula": "BaLa2PtO5", "space_group": "P4/mbm", "property": "point defect", "of": {"defect": "Mg on La's site"}, "method": {"name": "HSE06 supercell at one k-point, with the atoms held where r²SCAN left them after a search in PBEsol, and corrected for its size", "program": "VASP 6.6.1, with our DFT code for the band gap and the permittivities, and pydefect 0.10.1 for the correction", "known_error": "Only two deep acceptors' levels were checked, which were 0.06 and 0.13 eV deeper than measured; it binds localised holes less deeply than our study in r²SCAN, by up to 2 eV in the widest gaps."}, "notes": ["Charges from +1 to −1 were calculated, in a supercell of 72 atoms whose images lie 11.4 Å apart. There, at one mean-value k-point, away from Γ, VASP relaxed eight defect structures with PBEsol, and then, with r²SCAN, the best at each charge that the defect held. A relaxation stops, often at its first step in the second functional, once it is predicted to gain under 4 meV more in the first or 8 meV in the second, and that gain is counted. One that runs out of steps may have up to 50 meV left. The size correction (after Kumagai and Oba) uses a static permittivity of 27 to 31 by axis.", "Only the nearest neighbours are listed, so longer bonds may be left out.", "In such a compound of Pt, HSE06's gap may be too wide as well as too narrow, and the levels' depths err with it.", "The remaining notes are on the crystal's structure and ground state.", "In our tests on compounds of Rh, Ir, Pd, Pt or Au with oxygen or a halogen, the gap in r²SCAN was typically 30 to 50% narrower than HSE06's, which may itself be too wide.", "With spin–orbit coupling a gap in r²SCAN is usually too narrow, so it needn't be nearer the real one than the gap without."], "caution": "Some of these results are doubtful; see the notes after them.", "structure": {"cell": {"a": 6.908, "c": 5.945}, "sites": [["Ba", "2a", 0, 0, 0], ["La", "4h", 0.1753, 0.6753, 0.5], ["Pt", "2d", 0, 0.5, 0], ["O", "2b", 0, 0, 0.5], ["O", "8k", 0.3586, 0.8586, 0.2464]], "relaxed_in": "r²SCAN", "starting_structure": "a measured one from the Crystallography Open Database"}, "values": {"host_band_gap_eV": 3.67, "stable_charges": [0, -1], "further_charges_may_be_stable": true, "transition_levels": [{"charges": "0/-1", "above_valence_band_eV": 0.39, "below_conduction_band_eV": 3.28}]}, "ground_state": {"method": "r²SCAN", "program": "our DFT code", "energy_above_hull_meV_per_atom": 0, "magnetic_order": "none"}, "notes_on_the_results": {"notes": ["VASP then ran HSE06 on two of the defect's structures and on the perfect cell, with the atoms held. Those are the states that were stable in r²SCAN or might become so, and the hybrid hasn't tested any other charge. The valence-band top is the perfect cell's highest level, moved by r²SCAN's step from its k-point to the true top, and the gap of 3.7 eV is HSE06's by our DFT code. These values leave out spin–orbit coupling, which narrows the ground state's gap by 0.14 eV.", "As the Fermi level rises through the gap, the defect's charge goes from 0 to −1. (0/−1) lies 0.39 eV above the valence-band top and 3.28 eV below the conduction-band bottom. No positive state was found to be stable in the gap (but no starting structure put a second hole into the first one's distortion).", "Counting from the valence-band top, the study from r²SCAN's energies, in the same gap, has (0/−1) at 0.57 eV. That study's energy at a charge of 0 isn't plain r²SCAN's, whose self-interaction tends to spread a carrier. The trapped hole's energy is taken from its orbital, as calculated in the same structure without that carrier.", "At a charge of −1, it has 5 O at 2.02 to 2.49 Å, where La had 8 O at 2.34 to 2.67 Å (of which 3 O are now 3.19 to 3.34 Å away), and lies 0.6 Å off the site. At a charge of 0, with one unpaired electron and 60% of the atoms' spin on one Pt, it has 5 O at 2.02 to 2.48 Å, where La had 8 O at 2.34 to 2.67 Å (of which 3 O are now 3.18 to 3.40 Å away), and lies 0.6 Å off the site.", "With self-interaction taken out, the study in r²SCAN traps a hole 0.57 eV from the valence-band top, at a charge of 0. Methods can differ by half an eV or more on such a carrier, even on one structure.", "Much of the conduction-band bottom lies on La, whose 4f levels r²SCAN misplaces, so the defect's levels are less sure than usual."]}, "run_times": {"this_property": ["Our DFT code, r²SCAN single point (18 atoms, 36 k-points): 10 s on 4 vCPUs (AMD EPYC).", "Our DFT code, HSE06 single point with band energies (18 atoms, 36 k-points, bands at 4 k-points): 2.1 min on 16 vCPUs (AMD EPYC).", "Our DFT code, r²SCAN single point with band energies (18 atoms, 5×5×5 k-mesh, bands at 4 k-points): 15 s on 4 vCPUs (AMD EPYC).", "Our DFT code, r²SCAN DFPT Γ-point phonons, permittivity and Born charges with their ground state (18 atoms, 36 k-points, further k-points of its own for the field's response): 43 s on 16 vCPUs (AMD EPYC).", "pydefect, finite-size charge corrections, 19 runs: 2 to 4 s each on 4 vCPUs (AMD EPYC), summing to 50 s.", "Its runs, timed or not, include those on the perfect crystal, and the semilocal search for the defect's structures."]}}